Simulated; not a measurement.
{"formula": "ScPd7Si2", "space_group": "I4/mmm", "property": "optical response and colour of a metal", "method": {"name": "r²SCAN", "program": "dft", "known_error": "In our tests on 21 metals, its reflectance near 633 nm missed the measured one by 4 percentage points in the median, but by 19 to 28 in copper, TiN and AuAl₂, and in an earlier test by 38 in VN."}, "notes": ["The spectrum is that of independent particles, without local fields or spin–orbit coupling. The free electrons' damping isn't calculated, but taken as 0.1 eV. The transitions between bands are smeared by 0.1 eV, and their lifetimes, which would smooth peaks and dips, are left out.", "A reflectance is a flat surface's at normal incidence, and the colour is that of its mirror reflection in daylight. They and ε are means over polarisations. The film is free-standing and has that mean ε, and the sunlight is AM1.5G. The sphere is far smaller than the wavelength, and a value for a range is a mean over photon energy.", "The lowest plasmon is taken as the first energy at which ε₁ rises through zero with an ε₂ under 2, or under 5 if that zero is sharp."], "values": {"unscreened_plasma_energy_of_free_electrons_eV": 4.04, "least_unscreened_plasma_energy_over_polarisations_eV": 3.82, "polarisation_of_plasmon_and_onset": "none, as they are those of the mean ε", "lowest_plasmon_eV": null, "interband_onset_eV": null, "reflectance_percent": {"450 nm": 58, "550 nm": 56, "633 nm": 56, "650 nm": 56}, "permittivity_at_633_nm": {"ε1": 4.1, "ε2": 27}, "interband_ε2": {"0.5 eV": 64, "0.75 eV": 34, "1 eV": 19, "1.25 eV": 17, "1.5 eV": 22, "2 eV": 26, "3 eV": 13, "5 eV": 7.2}, "colour_CIELAB": {"L*": 80, "a*": -1, "b*": -1, "C*": 1}, "sunlight_absorbed_by_an_opaque_piece_percent": 43, "daylight_through_a_10_nm_film_percent": 18, "width_of_hyperbolic_range_eV": 0.0, "absorption_of_a_small_sphere_in_water_um2_per_um3": {"400 to 700 nm": 14, "700 to 1350 nm": 5.6}, "mean_interband_ε2_from_800_to_2500_nm": 28}, "structure": {"cell": {"a": 3.964, "c": 19.653}, "sites": [["Sc", "2a", 0, 0, 0], ["Pd", "2b", 0, 0, 0.5], ["Pd", "4d", 0, 0.5, 0.25], ["Pd", "8g", 0, 0.5, 0.1041], ["Si", "4e", 0, 0, 0.3262]], "relaxed_in": "r²SCAN", "starting_structure": "a calculated one from the Alexandria database"}, "ground_state": {"method": "r²SCAN", "program": "dft", "energy_above_hull_meV_per_atom": 22, "magnetic_order": "none"}, "notes_on_the_results": {"notes": ["The free electrons' plasma energy is 4.04 eV (4.2 across c and 3.8 along c). The mean ε₁ first rises through zero at 1.12 eV, but with an ε₂ of 18 that is too damped to count as a plasmon. The mean ε has no plasmon up to 24 eV.", "Up to 8 eV, the mean ε₂ of the transitions between bands has a local peak of 27 at 1.9 eV. It is already over 1 at 0.3 eV, the lowest energy that is looked at, so no onset is given.", "The absorption of a small sphere of it in water has no strong, clear peak between 0.5 and 5 eV, but rises to 74 μm² per μm³ by 5 eV. The sphere's plasmon needs ε₁ near −3.5 and a small ε₂.", "From 3.40 eV to 3.60 eV, ε₁ is negative for one polarisation and positive for another, and that is the widest of several such stretches. But to count as hyperbolic it has to be larger in size than ε₂ in both, and no such range is 0.05 eV wide. Within that stretch it comes nearest at 3.48 eV, where ε is 0.22 + 11i across c and −5.0 + 8.7i along c."]}, "run_times": {"this_property": ["r²SCAN single point with independent-particle optics (10 atoms, 512 k-points, 162 bands, k·p interpolation between the k-points): 2.3 min on 4 vCPUs (AMD EPYC)."]}}